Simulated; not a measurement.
{"formula": "Nb2NiSe6", "space_group": "C2/m", "property": "optical response and colour of a metal", "method": {"name": "r²SCAN+rVV10", "program": "dft", "known_error": "In our tests on 21 metals, its reflectance near 633 nm missed the measured one by 4 percentage points in the median, but by 19 to 28 in copper, TiN and AuAl₂, and in an earlier test by 38 in VN."}, "notes": ["The spectrum is that of independent particles, without local fields or spin–orbit coupling. The free electrons' damping isn't calculated, but taken as 0.1 eV. The transitions between bands are smeared by 0.1 eV, and their lifetimes, which would smooth peaks and dips, are left out.", "A reflectance is a flat surface's at normal incidence, and the colour is that of its mirror reflection in daylight. They and ε are means over polarisations. The film is free-standing and has that mean ε, and the sunlight is AM1.5G. The sphere is far smaller than the wavelength, and a value for a range is a mean over photon energy. The dip is the lowest clear local minimum from 390 to 750 nm, and its place is only rough.", "Local fields would change ε most for light polarised perpendicular to its layers.", "The lowest plasmon is taken as the first energy at which ε₁ rises through zero with an ε₂ under 2, or under 5 if that zero is sharp. The strongest peak of energy loss can lie far higher. Over 8 eV ε₁ often grazes zero, so the plasmon can be many eV wide, and another zero could have counted. Its energy hasn't been tested against measurement."], "structure": {"cell": {"a": 12.612, "b": 3.396, "c": 10.391, "beta": 118.29}, "sites": [["Ni", "2a", 0, 0, 0], ["Nb", "4i", 0.3225, 0, 0.7145], ["Se", "4i", 0.0021, 0, 0.2246], ["Se", "4i", 0.208, 0, 0.1171], ["Se", "4i", 0.3415, 0, 0.4625]], "relaxed_in": "r²SCAN+rVV10", "starting_structure": "a calculated one from the Open Quantum Materials Database"}, "values": {"unscreened_plasma_energy_of_free_electrons_eV": 1.97, "least_unscreened_plasma_energy_over_polarisations_eV": 0.4, "polarisation_of_plasmon_and_onset": "in the direction in which the crystal conducts best", "lowest_plasmon_eV": 8.84, "interband_onset_eV": null, "reflectance_percent": {"450 nm": 34, "550 nm": 38, "633 nm": 39, "650 nm": 40}, "permittivity_at_633_nm": {"ε1": 10, "ε2": 11}, "dip_in_reflectance": {"wavelength_nm": 460, "reflectance_percent": 33}, "interband_ε2": {"0.5 eV": 14, "0.75 eV": 6.1, "1 eV": 5.1, "1.25 eV": 6.6, "1.5 eV": 6.9, "2 eV": 11, "3 eV": 9.6, "5 eV": 11}, "colour_CIELAB": {"L*": 68, "a*": -1, "b*": 5, "C*": 5}, "sunlight_absorbed_by_an_opaque_piece_percent": 62, "daylight_through_a_10_nm_film_percent": 37, "width_of_hyperbolic_range_eV": 0.0, "absorption_of_a_small_sphere_in_water_um2_per_um3": {"400 to 700 nm": 11, "700 to 1350 nm": 4.1}, "mean_interband_ε2_from_800_to_2500_nm": 6.8}, "ground_state": {"method": "r²SCAN+rVV10", "program": "dft", "energy_above_hull_meV_per_atom": 14, "magnetic_order": "none"}, "notes_on_the_results": {"notes": ["The free electrons' plasma energy is 1.97 eV (3.2 along b, 1.1 nearly perpendicular to the ab plane and 0.4 at 5° from a). The plasmon is given for light polarised in the direction in which the crystal conducts best. That polarisation's ε₁ first rises through zero at 1.01 eV, but with an ε₂ of 6.6 that is too damped to count as a plasmon. The lowest zero that is sharp, or has little loss, is the plasmon at 8.84 eV.", "Up to 8 eV, the mean ε₂ of the transitions between bands has local peaks of 18 at 0.4 eV, 11 at 2.0 eV and 12 at 4.0 eV. For light polarised in the direction in which the crystal conducts best, the ε₂ of the transitions between bands is already over 1 at 0.3 eV, the lowest energy that is looked at, so no onset is given. A clear window, in which it stays under 1 just above the plasmon, is looked for only where the plasmon lies under 5 eV.", "At 633 nm, depending on the polarisation, the reflectance runs from 34 to 44%, a contrast of 10 points.", "Between 0.5 and 5 eV, a small sphere of it in water absorbs with its most prominent peak at 0.96 eV, where its cross-section for each volume is 5.4 μm² per μm³ and ε is −2.4 + 6.8i for the polarisation that absorbs most. By 5 eV that cross-section has risen further, to 42. The sphere's plasmon needs ε₁ near −3.5 and a small ε₂.", "From 4.12 eV to 6.43 eV, ε₁ is negative for one polarisation and positive for another, and that is the widest of several such stretches. But to count as hyperbolic it has to be larger in size than ε₂ in both, and no such range is 0.05 eV wide. Within that stretch it comes nearest at 5.02 eV, where ε is −3.6 + 10i nearly perpendicular to the ab plane and 3.3 + 9.2i at 7° from a."]}, "run_times": {"this_property": ["r²SCAN+rVV10 single point with independent-particle optics (9 atoms, 400 k-points, 142 bands, k·p interpolation between the k-points): 62 s on 16 vCPUs (AMD EPYC)."]}}